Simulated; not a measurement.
{"formula": "RbSbSiS4", "space_group": "P2_1/m", "property": "refractive index and optical absorption", "method": {"name": "r²SCAN+rVV10 by independent particles, moved to HSE06's gap, without excitons, local fields, phonons or spin–orbit coupling", "program": "dft", "known_error": "In our tests on 54 crystals with direct gaps over 1.2 eV, it missed the refractive index measured below the gap by 3% on average, while Abbe numbers were about a quarter too high, and absorption near the edge was often only half the measured."}, "notes": ["Local fields, which are strong in a molecule or a molecular ion, would lower the index most along its bonds, and can halve the birefringence. If p, d or f levels of Sb form a band edge, spin–orbit coupling mixes them, which can brighten a weak or forbidden transition, though not one that parity forbids, and can shrink the spread between polarisations.", "The onsets share the error of HSE06's gap. In our tests on 150 semiconductors to which it gave 1 to 4 eV, HSE06 missed the measured gap by 0.3 eV on average, and was up to about 1 eV too narrow in ionic ones.", "Coordinates of k are in the reciprocal axes of the conventional cell.", "The remaining notes are on the crystal's structure and ground state.", "The gap in r²SCAN+rVV10 is typically 20 to 30% too narrow, by our tests."], "values": {"refractive_index_at_long_wavelengths": 2.39, "electronic_permittivity": 5.69, "refractive_index_at_589_nm": 2.57, "refractive_index_at_589_nm_by_polarisation": {"at 5° from c": 2.48, "along b": 2.61, "nearly perpendicular to the bc plane": 2.62}, "birefringence_at_long_wavelengths": 0.094, "birefringence_at_589_nm": 0.135, "abbe_number": null, "onset_of_direct_absorption_at_1_per_μm_eV": 2.73, "onset_above_band_gap_eV": 0.19, "onset_of_direct_absorption_at_10_per_μm_eV": 3.1, "direct_absorption_at_589_nm_per_μm": 0, "efficiency_of_an_ideal_solar_cell_0.5_μm_thick_by_direct_absorption_percent": 7.4}, "structure": {"cell": {"a": 6.573, "b": 6.653, "c": 9.007, "beta": 109.5}, "sites": [["Rb", "2e", 0.2196, 0.25, 0.4448], ["Sb", "2e", 0.2715, 0.25, 1.0017], ["Si", "2e", 0.7325, 0.25, 0.8218], ["S", "2e", 0.9112, 0.25, 0.6727], ["S", "2e", 0.9279, 0.25, 0.0676], ["S", "4f", 0.4816, 0.4975, 0.216]], "relaxed_in": "r²SCAN+rVV10", "starting_structure": "a calculated one from the Alexandria database"}, "ground_state": {"method": "r²SCAN+rVV10", "program": "dft", "energy_above_hull_meV_per_atom": 23, "magnetic_order": "none"}, "notes_on_the_results": {"notes": ["Every transition is moved up by 0.47 eV, which makes the least direct gap 2.69 eV, as in HSE06. The band gap in HSE06 is 2.54 eV, and without phonons nothing is absorbed between the two.", "The transition across r²SCAN+rVV10's least direct gap, at the zone-boundary point k = (0.5, 0, 0), is weak: its Kane energy 2|p|²/m is 0.11 eV, as a mean over polarisations. The first transition at that point whose mean Kane energy is 1 eV or more lies 1.10 eV higher.", "Some polarisation reaches 1 per μm at 2.70 eV, and at 3.00 eV all of them do, a spread of 0.30 eV. The first polarisation lies nearly perpendicular to the bc plane and the last perpendicular to the ab plane, 73° apart.", "Up to 10 eV, the mean ε₂, smoothed by 0.1 eV, has peaks of 7.5 at 4.8 eV and 7.3 at 6.8 eV.", "The mean index rises by 0.1938 from 656 to 486 nm, for an Abbe number of 8.1, which doesn't count, since the crystal absorbs at or near those wavelengths.", "Sunlight (AM1.5G) offers 5.7 mA/cm² above the band gap of 2.54 eV, of which a film 500 nm thick on a mirror, with no reflection at its front, absorbs 3.6 by direct transitions. With only the radiative loss of a perfect absorber with that gap, a film's efficiency would be 7.4%.", "The remaining notes are on the crystal's structure and ground state.", "The crystal lies 23 meV per atom above another structure of this formula, one from our own calculations in space group P2_1."]}, "run_times": {"this_property": ["HSE06 single point with band energies (14 atoms, 24 k-points, bands at 6 k-points): 19 s on 16 vCPUs (Intel Xeon).", "r²SCAN+rVV10 single point with independent-particle optics (14 atoms, 54 k-points, 119 bands, k·p interpolation between the k-points): 73 s on 4 vCPUs (Intel Xeon).", "r²SCAN+rVV10 single point with independent-particle optics (14 atoms, 54 k-points, 1 k-point for the optics, 26 empty bands): 37 s on 4 vCPUs (Intel Xeon).", "Together these used 12 vCPU-minutes."]}}